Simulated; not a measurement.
{"formula": "Mg8In5Sn", "space_group": "I-4", "property": "electric field gradients and quadrupole couplings", "method": {"name": "r²SCAN", "program": "dft", "known_error": "In our tests on 74 crystals, 83 quadrupole couplings of various elements lay typically 10% from the measured ones, and within 25% four times in five, though small ones can be far off."}, "notes": ["The gradients are for atoms at rest. Vzz is the tensor's principal value of largest size. A coupling is the size of eQVzz/h, for the isotope's tabulated quadrupole moment Q (Stone, IAEA, INDC(NDS)-0833, 2021). A site's number counts its element's sites in the structure's order.", "Spin–orbit coupling is left out, which can move the gradients at and beside In and Sn. In our tests it moved some heavy elements' by next to nothing, and Bi's in Bi₂Se₃ by over half."], "caution": "Some of these results are doubtful; see the notes after them.", "values": {"sites": {"Mg1": {"Vzz_1e21_V_per_m2": -0.47, "asymmetry": 0.67, "isotope": "25Mg", "quadrupole_coupling_size_MHz": 2.28, "highest_NQR_line_MHz": 0.636}, "Mg2": {"Vzz_1e21_V_per_m2": 0.95, "asymmetry": 0.23, "isotope": "25Mg", "quadrupole_coupling_size_MHz": 4.59, "highest_NQR_line_MHz": 1.36}, "In1": {"Vzz_1e21_V_per_m2": 2.06, "asymmetry": 0.0, "Vzz_axis": "along c", "isotope": "115In", "quadrupole_coupling_size_MHz": 38.4, "highest_NQR_line_MHz": 6.4}, "In2": {"Vzz_1e21_V_per_m2": -6.44, "asymmetry": 0.25, "Vzz_axis": "at 28° to its shortest bond (to Mg)", "isotope": "115In", "quadrupole_coupling_size_MHz": 120, "highest_NQR_line_MHz": 19.9}, "Sn": {"Vzz_1e21_V_per_m2": 19.4, "asymmetry": 0.0}}}, "structure": {"cell": {"a": 8.69, "c": 8.907}, "sites": [["Mg", "8g", 0.0647, 0.3271, 0.9169], ["Mg", "8g", 0.0948, 0.1813, 0.252], ["In", "2a", 0, 0, 0], ["In", "8g", 0.1059, 0.2151, 0.5836], ["Sn", "2c", 0, 0.5, 0.25]], "relaxed_in": "r²SCAN", "starting_structure": "a calculated one from the Alexandria database"}, "ground_state": {"method": "r²SCAN", "program": "dft", "energy_above_hull_meV_per_atom": 107, "magnetic_order": "none"}, "notes_on_the_results": {"notes": ["At In1, a coarser mesh of k-points changes the gradient by 5%.", "By Löwdin's projections, In1's p orbital along the axis of Vzz holds 1.11 electrons, and the two across it 1.17 each on average; In2's p orbital along the axis of Vzz holds 1.06 electrons, and the two across it 0.91 each on average. These counts move charge from anions to cations, so they compare only between sites with like neighbours, and to about 0.03 electron. In our tests an imbalance of under 0.2 electron followed the gradient poorly.", "At Mg1, Mg2 and Sn, a coarser mesh of k-points may change the gradient by up to a quarter, or by 0.04 × 10²¹ V/m² where it is small."]}, "run_times": {"this_property": ["r²SCAN single point with electric field gradients, 2 runs (14 atoms): 15 s (256 k-points) and 30 s (576 k-points) on 16 vCPUs (Intel Xeon).", "r²SCAN single point (14 atoms, 256 k-points): 21 s on 16 vCPUs (Intel Xeon).", "Together these used 18 vCPU-minutes."]}}